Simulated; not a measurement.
{"formula": "Y2S3", "space_group": "Pnma", "property": "point defect", "of": {"defect": "P on S's site", "site": ["S", "4c", 0.1188, 0.25, 0.9445]}, "method": {"name": "DD-RSH-CAM supercell at one k-point, with the atoms held where r²SCAN left them after a search in PBEsol, and corrected for its size", "program": "VASP 6.6.1, with our DFT code for the band gap and the permittivities, and pydefect 0.10.1 for the correction", "known_error": "Four deep acceptors' levels were 0.4 to 1.2 eV deeper than measured."}, "notes": ["Only the nearest neighbours are listed, so longer bonds may be left out.", "The remaining notes are on the crystal's structure and ground state.", "A real form can lie above another if it is made at high pressure or temperature. DFT can also misrank two forms, as r²SCAN puts rutile above anatase, and hcp Co above bcc."], "caution": "The crystal's structure or ground state is in some doubt; see the notes after the results.", "values": {"host_band_gap_eV": 1.66, "stable_charges": [3, 1, -1], "transition_levels": [{"charges": "+3/+1", "above_valence_band_eV": 0.7, "below_conduction_band_eV": 0.96}, {"charges": "+1/-1", "above_valence_band_eV": 1.4, "below_conduction_band_eV": 0.26}]}, "structure": {"cell": {"a": 10.638, "b": 3.872, "c": 10.512}, "sites": [["Y", "4c", 0.0099, 0.25, 0.1869], ["Y", "4c", 0.1916, 0.25, 0.5046], ["S", "4c", 0.1188, 0.25, 0.9445], ["S", "4c", 0.273, 0.25, 0.1949], ["S", "4c", 0.4535, 0.25, 0.8729]], "relaxed_in": "r²SCAN", "starting_structure": "a calculated one from the Materials Project"}, "ground_state": {"method": "r²SCAN", "program": "our DFT code", "energy_above_hull_meV_per_atom": 17, "magnetic_order": "none"}, "notes_on_the_results": {"notes": ["Charges from +3 to −1 were calculated, in a supercell of 60 atoms whose images lie 10.5 Å apart. There, at one mean-value k-point, away from Γ, VASP relaxed 17 defect structures with PBEsol, and then, with r²SCAN, the best at each charge that the defect held. A relaxation stops, often at its first step in the second functional, once it is predicted to gain under 4 meV more in the first or 8 meV in the second, and that gain is counted. One that runs out of steps may have up to 50 meV left. The size correction (after Kumagai and Oba) uses a static permittivity of 16.5 to 18.2 by axis. Of three sites it is on the one that is lowest at a charge of −1, by 0.07 and 0.24 eV in PBEsol. Its other charges were started only there, and on another site its levels may differ.", "VASP then ran DD-RSH-CAM on six of the defect's structures and on the perfect cell, with the atoms held. Those are the states that were stable in r²SCAN or might become so, and the hybrid hasn't tested any other charge. The valence-band top is the perfect cell's highest level, moved by r²SCAN's step from its k-point to the true top, and the gap of 1.7 eV is DD-RSH-CAM's by our DFT code. DD-RSH-CAM's share of exact exchange falls from 100% at short range to 14% at long range, which is the inverse of the crystal's electronic permittivity, and is half way between at 0.4 Å.", "As the Fermi level rises through the gap, the defect's charge goes from +3 to +1, then −1. (+3/+1) lies 0.70 eV above the valence-band top and 0.96 eV below the conduction-band bottom. It takes more than one electron at once (negative U), and there the charge +2 lies 0.38 eV higher. (+1/−1) lies 1.40 eV above the valence-band top and 0.26 eV below the conduction-band bottom. It takes more than one electron at once (negative U), and there the charge 0 lies 0.24 eV higher.", "Counting from the valence-band top, the study from r²SCAN's energies, in HSE06's gap of 1.5 eV, has (+3/+1) at 0.50 eV; (+1/−1) at 1.19 eV. That puts (+3/+1) 0.95 eV and (+1/−1) 0.26 eV below HSE06's conduction-band bottom.", "At a charge of −1, it has 5 Y at 2.71 to 2.82 Å and 1 S at 3.11 Å, where S had 5 Y at 2.74 to 2.87 Å and 1 S at 3.10 Å. At a charge of +1, it has 1 S at 2.19 Å and 3 Y at 2.76 to 2.97 Å, where S had 5 Y at 2.74 to 2.87 Å and 1 S at 3.10 Å (of which 2 Y are now 2.95 Å away), and lies 0.3 Å off the site. At a charge of +3, it has 2 S at 2.11 to 2.14 Å and 2 Y at 2.81 to 2.91 Å, where S had 5 Y at 2.74 to 2.87 Å and 1 S at 3.10 Å (of which 3 Y are now 3.09 to 4.20 Å away and 1 S is now 3.63 Å away), and lies 1.2 Å off the site, and one S atom has moved 0.7 Å towards the defect's site.", "The remaining notes are on the crystal's structure and ground state.", "The crystal lies 17 meV per atom above another structure of this formula, one built by analogy with a form of Tm₂S₃, in space group Ia-3.", "Another structure of this formula, a measured one (COD 4030479) in space group P2_1/m, lies 7 meV per atom below the crystal.", "At its size, the gap in r²SCAN is typically 20 to 40% too narrow, by our tests, and can be under half the real one."]}, "run_times": {"this_property": ["Our DFT code, r²SCAN DFPT permittivity and Born charges with their ground state (20 atoms, 72 k-points, further k-points of its own for the field's response): 79 s on 16 vCPUs (AMD EPYC).", "Our DFT code, RPA@r²SCAN dielectric matrix at one q-point with its ground state (20 atoms, 2 k-points, 1,806 empty bands, 150 eV screening cutoff): 2.4 min on 16 vCPUs (Intel Xeon).", "Our DFT code, DD-RSH-CAM single point (20 atoms, 32 k-points): 86 s on 32 vCPUs (Intel Xeon).", "Our DFT code, r²SCAN single point (20 atoms, 24 k-points): 11 s on 4 vCPUs (Intel Xeon).", "Our DFT code, HSE06 single point (20 atoms, 32 k-points): 57 s on 32 vCPUs (Intel Xeon).", "Our DFT code, r²SCAN single point with band energies (20 atoms, 48 k-points, bands at 4 k-points): 18 s on 4 vCPUs (Intel Xeon).", "Our DFT code, r²SCAN DFPT Γ-point phonons, permittivity and Born charges with their ground state (20 atoms, 72 k-points, further k-points of its own for the field's response): 2.7 min on 16 vCPUs (AMD EPYC).", "pydefect, finite-size charge corrections, 25 runs: 2 to 5 s each on 4 vCPUs, summing to 73 s.", "Its runs, timed or not, include those on the perfect crystal, and the semilocal search for the defect's structures."]}}